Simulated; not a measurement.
{"formula": "K3YBi2Te6", "space_group": "C2/m", "property": "refractive index and optical absorption", "method": {"name": "r²SCAN+rVV10 by independent particles, moved to HSE06's gap, without excitons, local fields, phonons or spin–orbit coupling", "program": "dft", "known_error": "In our tests on 54 crystals with direct gaps over 1.2 eV, it missed the refractive index measured below the gap by 3% on average, while Abbe numbers were about a quarter too high, and absorption near the edge was often only half the measured."}, "notes": ["If p, d or f levels of Bi and Te form a band edge, spin–orbit coupling mixes them, which can brighten a weak or forbidden transition, though not one that parity forbids.", "The onsets share the error of HSE06's gap. In our tests on 56 compounds of Tl, Pb or Bi, HSE06 without spin–orbit coupling missed the measured gap by 0.5 eV on average, and was usually too wide.", "Coordinates of k are in the reciprocal axes of the conventional cell.", "The remaining notes are on the crystal's structure and ground state.", "Without spin–orbit coupling, the gap in r²SCAN+rVV10 of a compound of Pb, Bi or Po can be far wider than the real one, as it is in PbTe and Bi₂Te₃.", "With spin–orbit coupling a gap in r²SCAN+rVV10 is usually too narrow, so it needn't be nearer the real one than the gap without."], "caution": "Some of these results are doubtful; see the notes after them.", "values": {"refractive_index_at_long_wavelengths": 3.01, "electronic_permittivity": 9.07, "refractive_index_at_589_nm": 3.74, "refractive_index_at_589_nm_by_polarisation": {"perpendicular to the ab plane": 3.17, "along a": 3.99, "along b": 4.0}, "birefringence_at_long_wavelengths": 0.352, "birefringence_at_589_nm": 0.822, "abbe_number": null, "onset_of_direct_absorption_at_1_per_μm_eV": 2.48, "onset_above_band_gap_eV": 0.2, "onset_of_direct_absorption_at_10_per_μm_eV": 2.54, "direct_absorption_at_589_nm_per_μm": 0, "efficiency_of_an_ideal_solar_cell_0.5_μm_thick_by_direct_absorption_percent": 11.9}, "structure": {"cell": {"a": 7.833, "b": 13.566, "c": 8.531, "beta": 107.82}, "sites": [["K", "2a", 0, 0, 0], ["K", "4g", 0, 0.3307, 0], ["Y", "2d", 0, 0.5, 0.5], ["Bi", "4h", 0, 0.1663, 0.5], ["Te", "4i", 0.2422, 0, 0.7142], ["Te", "8j", 0.2356, 0.3353, 0.7131]], "relaxed_in": "r²SCAN+rVV10", "starting_structure": "a calculated one from the Alexandria database"}, "ground_state": {"method": "r²SCAN+rVV10", "program": "dft", "energy_above_hull_meV_per_atom": 3, "magnetic_order": "none"}, "notes_on_the_results": {"notes": ["Every transition is moved up by 0.23 eV, which makes the least direct gap 2.46 eV, as in HSE06. The band gap in HSE06 is 2.28 eV, and without phonons nothing is absorbed between the two.", "The transition across r²SCAN+rVV10's least direct gap, at the zone-boundary point k = (0, 0, 0.5), is forbidden or nearly so: its Kane energy 2|p|²/m is under 0.01 eV. The first transition at that point whose mean Kane energy is 1 eV or more lies 0.26 eV higher. But absorption is strong just above that gap, so the transition across the least direct gap doesn't describe the edge.", "The polarisations' onsets lie close together: their spread, from where one reaches 1 per μm to where all do, is 0.07 eV.", "Up to 9 eV, the mean ε₂, smoothed by 0.1 eV, has peaks of 17 at 3.4 eV and 6.1 at 5.6 eV.", "The mean index rises by 2.0982 from 656 to 486 nm, for an Abbe number of 1.3, which doesn't count, since the crystal absorbs at or near those wavelengths.", "Sunlight (AM1.5G) offers 9.3 mA/cm² above the band gap of 2.28 eV, of which a film 500 nm thick on a mirror, with no reflection at its front, absorbs 6.5 by direct transitions. With only the radiative loss of a perfect absorber with that gap, a film's efficiency would be 11.9%.", "Spin–orbit coupling, which is left out, narrows the least direct gap by 0.76 eV, and may move the onsets by as much. The absorption at 589 nm could then be much stronger. A solar cell's efficiency could be far from this one."]}, "run_times": {"this_property": ["HSE06 single point with band energies (12 atoms, 3×3×3 k-mesh, bands at 8 k-points): 31 s on 16 vCPUs (Intel Xeon).", "r²SCAN+rVV10 single point with independent-particle optics (12 atoms, 36 k-points, 161 bands, k·p interpolation between the k-points): 49 s on 4 vCPUs (AMD EPYC).", "r²SCAN+rVV10 single point with independent-particle optics (12 atoms, 36 k-points, 1 k-point for the optics, 30 empty bands): 24 s on 4 vCPUs (AMD EPYC).", "Together these used 13 vCPU-minutes."]}}